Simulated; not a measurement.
{"formula": "MgRhF5", "space_group": "C2/c", "property": "spin–orbit splittings at the band edges", "method": {"name": "r²SCAN with spin–orbit coupling", "program": "dft", "known_error": "In our tests on 11 semiconductors with no atom heavier than tellurium, r²SCAN's split-off energies were typically 5% under the measured ones (in Carrier and Wei, arXiv:cond-mat/0403409), while its gaps are usually too narrow, and its spin splittings have had only one test against measurement (Sakano et al., arXiv:1205.3005)."}, "notes": ["The bands, and so the gap, were made self-consistent with spin–orbit coupling, with no atom moved.", "The crystal has an inversion, which with time reversal keeps every level twofold, so no band's spins are split.", "Coordinates of k are in the reciprocal axes of the conventional cell.", "The remaining notes are on the crystal's structure and ground state.", "In our tests on compounds of Rh, Ir, Pd, Pt or Au with oxygen or a halogen, the gap in r²SCAN was typically 30 to 50% narrower than HSE06's, which may itself be too wide."], "caution": "The crystal's structure or ground state is in some doubt; see the notes after the results.", "values": {"r²SCAN_gap_without_the_coupling_eV": 1.75, "r²SCAN_gap_with_the_coupling_eV": 1.7, "valence_top_at": "zone-boundary point k = (0, 1, 0)", "conduction_bottom_at": "zone-boundary point k = (0, 1, 0)", "valence_spin_splitting_meV": 0, "valence_spin_splitting_coefficient_α_eV_Å": 0, "conduction_spin_splitting_meV": 0, "conduction_spin_splitting_coefficient_α_eV_Å": 0}, "structure": {"cell": {"a": 5.179, "b": 10.076, "c": 7.27, "beta": 108.71}, "sites": [["Mg", "4e", 0, 0.272, 0.25], ["Rh", "4a", 0, 0, 0], ["F", "4e", 0, 0.9174, 0.25], ["F", "8f", 0.1988, 0.1556, 0.1398], ["F", "8f", 0.1746, 0.3868, 0.4612]], "relaxed_in": "r²SCAN", "starting_structure": "a calculated one from the Alexandria database"}, "ground_state": {"method": "r²SCAN", "program": "dft", "energy_above_hull_meV_per_atom": 117, "magnetic_order": "none"}, "notes_on_the_results": {"notes": ["Without the coupling, neither edge is a threefold level that lies clear of the other bands, so no split-off energy is given.", "The remaining notes are on the crystal's structure and ground state.", "The crystal's relaxation moved far from the starting structure.", "Another structure of this formula, one built by analogy with a form of MgCoF₅, in space group C2/c too but with its atoms arranged differently, lies 38 meV per atom below the crystal."]}, "run_times": {"this_property": ["r²SCAN+SOC single point with band energies (14 atoms, 60 k-points, with a search for the band edges over many further k-points): 10 s on 16 vCPUs (AMD EPYC)."]}}